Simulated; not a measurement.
{"formula": "NbO2", "space_group": "P2/c", "property": "electric field gradients and quadrupole couplings", "method": {"name": "r²SCAN", "program": "dft", "known_error": "In our tests on 74 crystals, 83 quadrupole couplings of various elements lay typically 10% from the measured ones, and within 25% four times in five, though small ones can be far off."}, "notes": ["The gradients are for atoms at rest. Vzz is the tensor's principal value of largest size. A coupling is the size of eQVzz/h, for the isotope's tabulated quadrupole moment Q (Stone, IAEA, INDC(NDS)-0833, 2021). A site's number counts its element's sites in the structure's order."], "caution": "Some of these results are doubtful; see the notes after them.", "structure": {"cell": {"a": 4.836, "b": 5.732, "c": 5.044, "beta": 94.25}, "sites": [["Nb", "2e", 0, 0.1246, 0.25], ["Nb", "2f", 0.5, 0.664, 0.25], ["O", "4g", 0.2493, 0.1414, 0.9255], ["O", "4g", 0.2731, 0.3802, 0.4076]], "relaxed_in": "r²SCAN", "starting_structure": "a calculated one from the Alexandria database"}, "values": {"sites": {"Nb1": {"Vzz_1e21_V_per_m2": -7.54, "asymmetry": 0.28, "Vzz_axis": "towards a neighbouring O", "isotope": "93Nb", "quadrupole_coupling_size_MHz": 58.4, "highest_NQR_line_MHz": 9.66}, "Nb2": {"Vzz_1e21_V_per_m2": 9.39, "asymmetry": 0.62, "Vzz_axis": "along b", "isotope": "93Nb", "quadrupole_coupling_size_MHz": 72.6, "highest_NQR_line_MHz": 11.7}, "O1": {"Vzz_1e21_V_per_m2": -1.49, "asymmetry": 0.72, "isotope": "17O", "quadrupole_coupling_size_MHz": 0.92, "highest_NQR_line_MHz": 0.255}, "O2": {"Vzz_1e21_V_per_m2": 3.2, "asymmetry": 0.81, "isotope": "17O", "quadrupole_coupling_size_MHz": 1.98, "highest_NQR_line_MHz": 0.54}}}, "ground_state": {"method": "r²SCAN", "program": "dft", "energy_above_hull_meV_per_atom": 78, "magnetic_order": "none"}, "notes_on_the_results": {"notes": ["By Löwdin's projections, Nb1's d orbitals hold 3.45 electrons, and dxy + dx²−y² − (dxz + dyz)/2 − dz² is −0.49, with z along the axis of Vzz; Nb2's d orbitals hold 3.10 electrons, and dxy + dx²−y² − (dxz + dyz)/2 − dz² is +0.03, with z along the axis of Vzz. These counts move charge from anions to cations, so they compare only between sites with like neighbours, and to about 0.03 electron. A positive imbalance makes Vzz more positive, but uneven p orbitals, which aren't counted, often outweigh it.", "At O1 and O2, a coarser mesh of k-points may change the gradient by up to a quarter, or by 0.04 × 10²¹ V/m² where it is small.", "Where the asymmetry is near 1, Vzz's sign and axis say little.", "The remaining notes are on the crystal's structure and ground state.", "The crystal lies 78 meV per atom above another structure of this formula, one from the Materials Project in space group I4_1/a.", "The ground state's bands, in r²SCAN, touch or overlap only slightly, and that functional can close a real gap."]}, "run_times": {"this_property": ["r²SCAN single point with electric field gradients, 2 runs (12 atoms): 9 s (600 k-points) and 20 s (1,400 k-points) on 16 vCPUs (AMD EPYC).", "r²SCAN single point (12 atoms, 600 k-points): 13 s on 16 vCPUs (AMD EPYC).", "Together these used 11 vCPU-minutes."]}}